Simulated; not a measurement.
{"formula": "Mg3CoAl3Ge2", "space_group": "P-62m", "property": "electric field gradients and quadrupole couplings", "method": {"name": "r²SCAN", "program": "dft", "known_error": "In our tests on 74 crystals, 83 quadrupole couplings of various elements lay typically 10% from the measured ones, and within 25% four times in five, though small ones can be far off."}, "notes": ["The gradients are for atoms at rest. Vzz is the tensor's principal value of largest size. A coupling is the size of eQVzz/h, for the isotope's tabulated quadrupole moment Q (Stone, IAEA, INDC(NDS)-0833, 2021).", "The remaining notes are on the crystal's structure and ground state.", "r²SCAN puts the magnetic metals Cr, Fe and Co too low in energy beside many of their compounds, so one that has been made can seem unstable, most of all where that element is among its competing phases."], "caution": "Some of these results are doubtful; see the notes after them.", "structure": {"cell": {"a": 6.944, "c": 3.594}, "sites": [["Mg", "3f", 0.3852, 0, 0], ["Co", "1a", 0, 0, 0], ["Al", "3g", 0.764, 0, 0.5], ["Ge", "2d", "1/3", "2/3", 0.5]], "relaxed_in": "r²SCAN", "starting_structure": "a calculated one from the Alexandria database"}, "values": {"sites": {"Mg": {"Vzz_1e21_V_per_m2": -1.08, "asymmetry": 0.44, "isotope": "25Mg", "quadrupole_coupling_size_MHz": 5.19, "highest_NQR_line_MHz": 1.5}, "Co": {"Vzz_1e21_V_per_m2": 4.86, "asymmetry": 0.0, "isotope": "59Co", "quadrupole_coupling_size_MHz": 49.4, "highest_NQR_line_MHz": 10.6}, "Al": {"Vzz_1e21_V_per_m2": -1.64, "asymmetry": 0.84, "Vzz_axis": "along c", "isotope": "27Al", "quadrupole_coupling_size_MHz": 5.81, "highest_NQR_line_MHz": 1.58}, "Ge": {"Vzz_1e21_V_per_m2": 5.69, "asymmetry": 0.0, "isotope": "73Ge", "quadrupole_coupling_size_MHz": 27.0, "highest_NQR_line_MHz": 4.5}}}, "ground_state": {"method": "r²SCAN", "program": "dft", "energy_above_hull_meV_per_atom": 125, "magnetic_order": "none"}, "notes_on_the_results": {"notes": ["By Löwdin's projections, Al's p orbital along the axis of Vzz holds 0.94 electrons, and the two across it 0.76 each on average. These counts move charge from anions to cations, so they compare only between sites with like neighbours, and to about 0.03 electron. In our tests an imbalance of under 0.2 electron followed the gradient poorly.", "At Mg, Co and Ge, a coarser mesh of k-points may change the gradient by up to a quarter, or by 0.04 × 10²¹ V/m² where it is small.", "Where the asymmetry is near 1, Vzz's sign and axis say little."]}, "run_times": {"this_property": ["r²SCAN single point with electric field gradients (9 atoms, 3,312 k-points): 13 s on 16 vCPUs (Intel Xeon).", "r²SCAN single point with electric field gradients (9 atoms, 1,458 k-points): 23 s on 4 vCPUs (AMD EPYC).", "r²SCAN single point (9 atoms, 686 k-points): 59 s on 4 vCPUs (Intel Xeon).", "Together these used 8.9 vCPU-minutes."]}}